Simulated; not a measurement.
{"material": "amorphous SiO₂/largely crystalline HfO₂ with an oxide layer of Tb, at 10.9×10¹⁴ cations/cm²", "family": "thinner and thicker dipole layers between amorphous silica and largely crystalline hafnia", "design": {"dopant": "Tb", "codopant": null, "share": 50, "cations": 12}, "added_cations_1e14_per_cm2": {"Tb": 10.88}, "method": "Learned potentials made this structure. NEP89 quenched the two films, and PET-MAD relaxed them, and then, with every mass set to 25 u, melted the middle of the stack at 5000 K, held it at 3200 K for 4.5 ps, cooled it to 1400 K in 9 ps and then to 100 K, and relaxed it. r²SCAN in our DFT code at 500 eV (PAW, Γ point, dipole correction) then relaxed it for up to 12 steps, towards 0.12 eV/Å. Atoms tagged 0 stayed where the potentials put them, and those tagged 2 moved as one body. The undoped stacks' and crystalline oxides' values were calculated beforehand in our DFT code, with the same PAW files. A threshold shift is the vacuum step of a blank, which is the same stack with a layer of HfO₂, less this stack's. The learned potential is poor for open 4f shells, so it melted Y in place of Tb, and only the DFT relaxation tells the two apart. There Tb is trivalent, with its 4f electrons held in the core, so their levels are left out of the gap. The blank's layer has as many cations as this one. What HSE06 adds to the blank is taken from a blank with eight. No cell was tested for whether bonds still join the silica to the hafnia.", "check_against_measurements": "At this dose the method failed its check. With La, Al and Y, mean shifts from the blank were 0.37 V off, where predicting no shift gives 0.29, though the three came out in the measured order. From the stack with no layer, which wasn't the check's zero, they were 0.20 V off. The measured values were interpolated or scaled from other doses, and the other elements and quantities are unchecked at this one. No measured shift was compared for Tb.", "limits": "There is no silicon channel, gate metal or fixed charge, and the layer was put at the interface by hand. The potentials have no explicit long-range electrostatics. PET-MAD's energies favour large dipoles more than r²SCAN's do, so it probably exaggerates differences between layers. The slab's free faces can set its gap. The melt's height is fixed by an assumed volume for each oxide, which the added thickness mostly repeats.", "note": "This is one small glass. Its step scatters from glass to glass by 0.6 to 1.2 V, depending on the layer, so only the mean of many is a prediction. A state's shares are as our DFT code divides it among the atoms, and another division would give other shares.", "caution": "Some of these results are doubtful; see the notes after them.", "zero_of_the_shifts": "The blank only adds HfO₂ to HfO₂, which should shift nothing, yet its vacuum step lies 0.41 ± 0.05 V from that of the stack with no layer, for an unknown cause. So the zero of these shifts is unsure by about that much, and those from the blank were mostly more negative than the measured ones.", "threshold_shift_of_all_cells_V": {"mean": -0.633, "standard_error": 0.089, "cells": 128, "mean_from_the_stack_with_no_layer": -0.223}, "r2SCAN": {"vacuum_step_hafnia_less_silica_eV": 1.109, "slab_gap_eV": 2.621, "highest_filled_state_shares": {"O": 0.96, "Si": 0.0, "Hf": 0.04, "Tb": 0.0}, "lowest_empty_state_shares": {"O": 0.61, "Si": 0.37, "Hf": 0.0, "Tb": 0.02}, "threshold_shift_V": -2.345, "largest_force_left_eV_per_angstrom": 0.098, "dopants": {"Tb": {"effective_coordination_number": 5.14, "oxygen_bond_angstrom": 2.269, "share_of_its_oxygens_on_Si": 0.45, "share_of_its_oxygens_on_Hf": 0.5}}, "Si_O_Si_bridges": 39, "oxygens_on_one_Si": 17, "O_O_bonds": 0}, "structure_from_the_learned_potentials": {"cell_angstrom": [10.5, 10.5, 31.0], "elements": "O Si O O Si Si O O O O O Si O Si O Si O O Si O O O O Si Si O Si O Si O Si O O O Si Si O O Si O O O Si O Si O Si Si Si O O O Si Si O O O Si O O O O O O O Si O O O O O O O O O Hf Hf O O O O O O O O Hf O O O O O O O Hf O O O O O O Hf Hf O O O O Hf O Hf Hf O O O Hf Hf O O O O Hf O O O Hf O Hf O O O Hf Hf Hf O Hf O Hf O Hf Hf Hf Hf O O Hf Tb Tb O O O O Tb O Tb Tb O Tb O Tb O O O O O Tb O Tb Tb Tb O Tb O O O O", "tags": "100000110010011000101101101111001010101110010001001100001110001000001010212211122222122112221212211112211111122111121221112122222222221111221111111111111111111111111111111111", "positions_angstrom": [[8.399, 9.394, 9.76], [5.124, 1.172, 6.36], [5.323, 3.706, 8.698], [8.865, 1.651, 6.063], [7.66, 2.62, 6.582], [10.136, 1.412, 7.033], [7.659, 3.168, 12.272], [5.626, 1.561, 12.876], [8.237, 4.099, 6.329], [4.528, 6.225, 8.704], [2.918, 0.162, 10.914], [8.641, 9.618, 8.19], [7.549, 8.554, 5.338], [5.595, 1.332, 17.2], [2.863, 2.994, 12.057], [0.167, 6.698, 8.724], [8.772, 8.165, 7.488], [3.753, 8.69, 9.165], [3.073, 10.094, 9.503], [9.89, 0.076, 7.911], [7.878, 8.173, 12.034], [6.89, 1.892, 18.009], [0.75, 8.021, 7.928], [1.916, 9.404, 15.812], [9.698, 1.263, 12.179], [2.434, 0.303, 8.223], [7.214, 8.821, 10.728], [2.806, 9.986, 14.515], [2.084, 3.969, 11.056], [3.391, 4.458, 10.159], [5.025, 7.752, 8.748], [9.002, 6.321, 5.519], [6.212, 1.932, 10.447], [10.246, 2.674, 8.061], [8.108, 4.38, 11.321], [6.013, 2.256, 8.894], [0.25, 7.318, 12.872], [3.163, 4.462, 7.3], [10.073, 2.82, 9.676], [1.324, 5.222, 11.722], [6.233, 10.033, 11.18], [3.552, 1.296, 5.979], [1.809, 5.321, 6.998], [5.756, 7.214, 14.553], [9.44, 5.14, 6.548], [1.423, 5.681, 8.551], [2.34, 0.419, 6.614], [0.054, 6.247, 11.747], [8.935, 7.883, 5.879], [7.305, 10.165, 7.465], [8.151, 0.682, 12.466], [6.7, 5.196, 11.222], [4.047, 4.688, 8.692], [1.264, 8.144, 6.378], [5.156, 1.198, 7.998], [0.493, 4.634, 6.278], [6.205, 7.887, 9.842], [6.638, 0.971, 11.806], [8.941, 3.932, 10.002], [9.471, 5.82, 8.025], [0.996, 1.225, 6.208], [10.416, 8.448, 5.475], [9.151, 5.421, 12.082], [2.024, 6.709, 6.132], [6.22, 2.295, 5.87], [6.49, 9.203, 6.417], [7.465, 2.416, 8.186], [5.609, 8.139, 7.272], [10.376, 6.954, 10.268], [2.268, 9.375, 6.091], [1.073, 3.211, 10.09], [5.518, 10.246, 5.682], [4.352, 5.116, 25.612], [6.464, 4.761, 19.442], [6.837, 10.365, 23.844], [8.312, 3.366, 25.231], [0.579, 6.665, 21.02], [3.138, 8.972, 21.477], [2.221, 2.542, 14.766], [1.587, 3.362, 23.846], [4.354, 8.614, 25.609], [6.834, 3.367, 23.849], [9.559, 3.374, 23.644], [4.355, 1.615, 25.609], [9.308, 0.189, 17.721], [5.722, 5.116, 24.139], [4.312, 10.368, 23.652], [3.022, 1.168, 21.206], [1.834, 0.024, 16.948], [1.587, 6.862, 23.848], [1.912, 1.61, 25.659], [9.607, 1.618, 25.598], [9.038, 1.55, 20.008], [0.473, 5.113, 24.131], [8.142, 3.994, 21.184], [7.166, 8.617, 25.66], [1.911, 5.11, 25.661], [8.759, 2.478, 15.812], [5.655, 7.625, 17.167], [0.506, 1.615, 22.031], [6.101, 3.647, 21.152], [0.476, 8.612, 24.128], [4.308, 6.868, 23.653], [9.411, 3.928, 18.895], [7.748, 9.01, 19.457], [5.026, 7.263, 19.71], [8.881, 2.139, 17.765], [2.819, 8.146, 16.314], [5.942, 8.843, 18.74], [0.477, 1.612, 24.128], [7.167, 1.615, 25.659], [7.652, 5.02, 14.757], [8.48, 7.528, 15.049], [4.728, 10.495, 21.483], [9.921, 3.097, 21.113], [1.912, 8.614, 25.659], [1.237, 3.23, 19.898], [6.836, 6.865, 23.849], [1.589, 10.363, 23.843], [6.782, 6.247, 16.15], [5.618, 8.702, 22.03], [9.131, 6.689, 20.729], [9.605, 5.118, 25.605], [4.264, 7.17, 21.555], [9.607, 8.614, 25.6], [8.313, 6.864, 25.232], [4.307, 3.371, 23.654], [9.559, 6.867, 23.644], [7.165, 5.115, 25.662], [3.057, 3.362, 25.238], [8.313, 10.364, 25.229], [5.724, 1.615, 24.137], [9.562, 10.366, 23.644], [3.059, 10.362, 25.235], [8.222, 6.381, 17.646], [0.94, 4.479, 18.151], [5.77, 1.709, 21.943], [8.29, 5.482, 19.476], [3.059, 6.862, 25.238], [5.725, 8.616, 24.137], [1.583, 10.277, 21.573], [5.466, 5.295, 22.04], [2.686, 6.017, 20.999], [9.334, 10.184, 19.546], [5.075, 3.582, 11.935], [0.226, 3.265, 15.156], [0.572, 6.326, 18.967], [10.326, 2.466, 13.048], [5.491, 4.867, 16.741], [5.156, 4.134, 13.894], [2.178, 1.095, 13.129], [4.139, 1.922, 17.642], [4.683, 8.803, 15.547], [3.985, 3.452, 15.771], [5.628, 1.918, 15.669], [10.036, 7.137, 16.559], [0.412, 8.88, 15.409], [9.571, 8.846, 13.637], [0.492, 4.822, 21.92], [4.886, 10.267, 19.565], [0.862, 10.275, 19.735], [5.668, 10.192, 17.052], [0.535, 8.525, 21.916], [7.078, 2.951, 14.442], [0.516, 2.581, 17.335], [4.502, 5.301, 18.667], [2.661, 3.567, 21.575], [2.18, 1.36, 18.473], [0.173, 0.032, 12.612], [7.129, 6.412, 13.165], [9.704, 1.509, 10.55], [2.811, 4.405, 17.57], [4.294, 3.64, 20.219], [0.3, 5.158, 16.301]]}, "structure_after_r2SCAN": {"cell_angstrom": [10.5, 10.5, 31.0], "elements": "O Si O O Si Si O O O O O Si O Si O Si O O Si O O O O Si Si O Si O Si O Si O O O Si Si O O Si O O O Si O Si O Si Si Si O O O Si Si O O O Si O O O O O O O Si O O O O O O O O O Hf Hf O O O O O O O O Hf O O O O O O O Hf O O O O O O Hf Hf O O O O Hf O Hf Hf O O O Hf Hf O O O O Hf O O O Hf O Hf O O O Hf Hf Hf O Hf O Hf O Hf Hf Hf Hf O O Hf Tb Tb O O O O Tb O Tb Tb O Tb O Tb O O O O O Tb O Tb Tb Tb O Tb O O O O", "tags": "100000110010011000101101101111001010101110010001001100001110001000001010212211122222122112221212211112211111122111121221112122222222221111221111111111111111111111111111111111", "positions_angstrom": [[8.371, 9.418, 9.755], [5.124, 1.172, 6.36], [5.323, 3.706, 8.698], [8.865, 1.651, 6.063], [7.66, 2.62, 6.582], [10.136, 1.412, 7.033], [7.618, 3.266, 12.322], [5.577, 1.593, 12.848], [8.237, 4.099, 6.329], [4.528, 6.225, 8.704], [2.866, 0.165, 10.919], [8.641, 9.618, 8.19], [7.549, 8.554, 5.338], [5.329, 1.461, 17.154], [2.835, 3.027, 12.056], [0.167, 6.698, 8.724], [8.772, 8.165, 7.488], [3.753, 8.69, 9.165], [3.04, 10.08, 9.52], [9.89, 0.076, 7.911], [7.85, 8.172, 12.013], [6.648, 2.04, 17.898], [0.75, 8.021, 7.928], [1.7, 9.547, 15.904], [9.636, 1.272, 12.117], [2.434, 0.303, 8.223], [7.189, 8.825, 10.723], [2.593, 10.111, 14.596], [2.053, 3.988, 11.056], [3.353, 4.458, 10.131], [5.025, 7.752, 8.748], [9.002, 6.321, 5.519], [6.226, 1.923, 10.433], [10.246, 2.674, 8.061], [8.084, 4.446, 11.34], [6.013, 2.256, 8.894], [0.268, 7.378, 12.858], [3.163, 4.462, 7.3], [10.033, 2.851, 9.674], [1.312, 5.265, 11.692], [6.177, 10.019, 11.175], [3.552, 1.296, 5.979], [1.809, 5.321, 6.998], [5.591, 7.299, 14.557], [9.44, 5.14, 6.548], [1.423, 5.681, 8.551], [2.34, 0.419, 6.614], [0.042, 6.292, 11.755], [8.935, 7.883, 5.879], [7.305, 10.165, 7.465], [8.091, 0.712, 12.42], [6.684, 5.257, 11.196], [4.047, 4.688, 8.692], [1.264, 8.144, 6.378], [5.156, 1.198, 7.998], [0.493, 4.634, 6.278], [6.209, 7.885, 9.822], [6.574, 0.961, 11.796], [8.92, 3.977, 10.016], [9.471, 5.82, 8.025], [0.996, 1.225, 6.208], [10.416, 8.448, 5.475], [9.151, 5.465, 12.101], [2.024, 6.709, 6.132], [6.22, 2.295, 5.87], [6.49, 9.203, 6.417], [7.465, 2.416, 8.186], [5.609, 8.139, 7.272], [10.362, 6.972, 10.257], [2.268, 9.375, 6.091], [1.034, 3.221, 10.102], [5.518, 10.246, 5.682], [3.888, 5.475, 25.595], [6.081, 5.146, 19.44], [6.373, 10.724, 23.827], [7.848, 3.725, 25.214], [0.222, 6.968, 20.979], [2.745, 9.29, 21.491], [1.988, 2.656, 14.767], [1.123, 3.721, 23.828], [3.89, 8.973, 25.592], [6.37, 3.726, 23.832], [9.095, 3.733, 23.627], [3.891, 1.974, 25.592], [9.018, 0.268, 17.805], [5.258, 5.475, 24.122], [3.848, 10.726, 23.635], [2.63, 1.459, 21.049], [1.705, 0.125, 17.071], [1.123, 7.221, 23.831], [1.448, 1.969, 25.642], [9.143, 1.976, 25.58], [8.703, 1.737, 19.995], [0.009, 5.472, 24.114], [7.755, 4.242, 21.101], [6.702, 8.976, 25.643], [1.447, 5.469, 25.644], [8.595, 2.431, 15.766], [5.378, 7.728, 17.2], [0.144, 1.95, 22.02], [5.694, 3.995, 21.144], [0.012, 8.97, 24.111], [3.844, 7.227, 23.636], [9.074, 4.107, 18.843], [7.36, 9.217, 19.472], [4.539, 7.58, 19.687], [8.661, 2.218, 17.764], [2.539, 8.202, 16.308], [5.575, 9.06, 18.756], [0.013, 1.971, 24.111], [6.703, 1.974, 25.642], [7.459, 5.059, 14.883], [8.344, 7.572, 14.936], [4.341, 10.82, 21.445], [9.557, 3.353, 21.047], [1.448, 8.972, 25.642], [0.886, 3.49, 19.893], [6.372, 7.224, 23.832], [1.125, 10.722, 23.826], [6.512, 6.338, 16.195], [5.21, 9.031, 22.006], [8.804, 6.989, 20.594], [9.141, 5.477, 25.588], [3.851, 7.497, 21.553], [9.143, 8.973, 25.583], [7.849, 7.223, 25.215], [3.843, 3.73, 23.637], [9.095, 7.225, 23.626], [6.701, 5.474, 25.645], [2.593, 3.72, 25.221], [7.849, 10.723, 25.212], [5.26, 1.974, 24.12], [9.098, 10.725, 23.626], [2.595, 10.72, 25.218], [7.969, 6.554, 17.609], [0.628, 4.647, 18.137], [5.327, 2.059, 21.917], [7.957, 5.679, 19.45], [2.595, 7.22, 25.221], [5.261, 8.975, 24.12], [1.206, 10.592, 21.582], [5.038, 5.64, 22.016], [2.281, 6.31, 21.014], [8.989, 10.335, 19.652], [5.058, 3.635, 11.907], [-0.009, 3.377, 15.164], [0.294, 6.531, 18.899], [10.291, 2.462, 12.978], [5.189, 5.01, 16.746], [5.035, 4.241, 13.842], [2.012, 1.192, 13.162], [3.918, 2.115, 17.622], [4.43, 8.873, 15.528], [3.734, 3.584, 15.78], [5.333, 1.998, 15.605], [9.826, 7.301, 16.613], [0.181, 9.094, 15.461], [9.5, 8.894, 13.595], [0.058, 5.133, 21.862], [4.566, 10.552, 19.54], [0.519, 10.548, 19.742], [5.365, 10.317, 17.031], [0.088, 8.86, 21.856], [6.902, 2.986, 14.485], [0.249, 2.717, 17.351], [4.124, 5.623, 18.61], [2.27, 3.937, 21.592], [1.98, 1.584, 18.577], [0.11, 0.035, 12.494], [7.052, 6.446, 13.254], [9.614, 1.527, 10.49], [2.491, 4.526, 17.533], [3.915, 3.974, 20.181], [0.01, 5.299, 16.272]]}, "notes_on_the_results": {"known_limit": "Where our DFT code holds a lanthanide's 4f shell in the core, it uses pslibrary's PAW files with an added f projector. That projector was set by agreement with VASP, so a repeat in VASP isn't wholly independent. "}, "run_times": ["melt and quench of 2 cells with the learned potential PET-MAD, 64 runs (174 atoms): 2,714 to 5,619 s each on 4 vCPUs (AMD EPYC, Intel Xeon).", "r²SCAN relaxation in our DFT code, 128 runs (174 atoms): 144 to 793 s each on 16 vCPUs (AMD EPYC, Intel Xeon).", "HSE06 single point in our DFT code, 4 runs (174 atoms): 538 to 1,112 s each on 16 vCPUs (AMD EPYC, Intel Xeon)."]}